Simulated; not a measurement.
{"formula": "Na2BaFeV2O8", "space_group": "C2/m", "property": "surface energy and band edges", "of": {"face": "(1 1 2)", "termination": "O (out of NaO2), with NaO (out of NaO2) at 1.06 Å and VO2 at 1.38 Å beneath it as cut"}, "method": {"name": "r²SCAN+U (U = 2.5 eV on Fe and 1 eV on V) on a slab", "program": "dft"}, "notes": ["The cut isn't flat, but goes round some atoms.", "The cut breaks 17.8 Na–O (2.30 to 2.96 Å), 11.9 Ba–O (2.76 to 3.27 Å) and 3.0 Fe–O (2.08 Å) bonds per nm², for the two new faces together.", "In the slab, the orbitals that have a U started from the crystal's own filling. The free atoms were slightly shaken. The outer ions' other fillings weren't searched, and one may lie lower.", "The slab is bare and stoichiometric. A learned potential (PET-OMat) chose its cut and starting positions, from which r²SCAN+U relaxed it, with its middle held.", "The remaining notes are on the crystal's structure and ground state.", "In our tests on oxides, the gap in r²SCAN with a U missed measured ones by 0.5 eV on average, and was about as often too wide as too narrow.", "r²SCAN+U can choose the wrong magnetic order, or give one to a crystal that really has none.", "With a U, an order of the d orbitals can distort a crystal far more than it really does."], "caution": "Some of these results are doubtful; see the notes after them.", "values": {"surface_energy_J_per_m2": null, "ionisation_energy_eV": null, "electron_affinity_eV": null}, "structure": {"cell": {"a": 9.767, "b": 5.564, "c": 7.066, "beta": 90.02}, "sites": [["Na", "4i", 0.3366, 0, 0.6624], ["Ba", "2a", 0, 0, 0], ["Fe", "2c", 0, 0, 0.5], ["V", "4i", 0.333, 0, 0.2273], ["O", "4i", 0.1692, 0, 0.3132], ["O", "4i", 0.335, 0, 0.9883], ["O", "8j", 0.085, 0.2517, 0.683]], "relaxed_in": "r²SCAN+U (U = 2.5 eV on Fe and 1 eV on V)", "starting_structure": "a measured one from the Crystallography Open Database", "slab": {"atoms": 56, "thickness_A": 11.4, "surface_cell": {"a": 5.62, "b": 11.98, "gamma": 89.5}}}, "ground_state": {"method": "r²SCAN+U", "program": "dft", "energy_above_hull_meV_per_atom": 0, "magnetic_order": "ferromagnetic", "kind_of_order_is_decided_in_this_method": false}, "notes_on_the_results": {"notes": ["The slab, or the cell that it's set against, may not have kept the crystal's state of spins and orbitals. So its figures are unreliable, and none is given as a value.", "The remaining notes are on the crystal's structure and ground state.", "The crystal's structure is within 0.1 Å of space group P-3m1.", "The crystal's relaxation began in space group P-3m1 with 14 atoms in the primitive cell, and didn't keep that symmetry.", "The magnetic order is undecided, since the lowest states are too close to rank with confidence.", "The gap depends on the order: in r²SCAN+U and on the same k-points, another state, with opposed spins and no net moment, has a gap that is 0.07 eV wider."], "on_the_method": {"known_error": "None applies, since it gives no value."}}, "run_times": {"this_property": ["The learned potential PET-OMat, first guess at the structure, which DFT may not use (14 atoms): 10 s on 4 vCPUs (AMD EPYC).", "The learned potential PET-OMat, screening and relaxations of candidate slabs, 3 runs (at most 96 atoms): from 3.6 min (1 face) to 13 min (13 faces) on 16 vCPUs (AMD EPYC), summing to 22 min.", "r²SCAN+U relaxation in a fixed cell, 4 runs (spin-polarised): from 62 s (14 atoms, 72 k-points, 10 steps) to 9.2 min (84 atoms, 6 k-points, cell with vacuum, 9 steps) on 16 vCPUs (AMD EPYC), summing to 15 min.", "r²SCAN+U single point (14 atoms, 72 k-points, spin-polarised): 28 s on 4 vCPUs (AMD EPYC).", "r²SCAN+U single point, 3 runs (spin-polarised): from 22 s (28 atoms, 30 k-points) to 80 s (56 atoms, 8 k-points, cell with vacuum) on 16 vCPUs (AMD EPYC), summing to 2.8 min.", "r²SCAN+U relaxation in a fixed cell, with its SCF unconverged (84 atoms, 6 k-points, spin-polarised, cell with vacuum): 23 min on 16 vCPUs (AMD EPYC).", "r²SCAN+U relaxation in a fixed cell, unfinished (84 atoms, 6 k-points, spin-polarised, cell with vacuum): 6.3 h on 32 vCPUs (AMD EPYC).", "r²SCAN+U single point with band energies (14 atoms, 36 k-points, bands at 1 k-point, spin-polarised): 13 s on 4 vCPUs (AMD EPYC).", "HSE06 single point with band energies (14 atoms, 36 k-points, bands at 2 k-points, spin-polarised): 34 s on 16 vCPUs (AMD EPYC).", "Together these used 217 vCPU-hours.", "These runs were for 3 cuts of its faces together."]}}